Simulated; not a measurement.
{"formula": "Sr3CaNi", "space_group": "Pm-3m", "property": "electric field gradients and quadrupole couplings", "method": {"name": "r²SCAN", "program": "dft", "known_error": "In our tests on 74 crystals, 83 quadrupole couplings of various elements lay typically 10% from the measured ones, and within 25% four times in five, though small ones can be far off."}, "notes": ["The gradients are for atoms at rest. Vzz is the tensor's principal value of largest size. A coupling is the size of eQVzz/h, for the isotope's tabulated quadrupole moment Q (Stone, IAEA, INDC(NDS)-0833, 2021)."], "values": {"sites": {"Sr": {"Vzz_1e21_V_per_m2": -4.95, "asymmetry": 0.0, "Vzz_axis": "along ⟨100⟩ (towards a neighbouring Ni)", "isotope": "87Sr", "quadrupole_coupling_size_MHz": 36.5, "highest_NQR_line_MHz": 6.08}, "Ca": {"Vzz_1e21_V_per_m2": 0.0}, "Ni": {"Vzz_1e21_V_per_m2": 0.0}}}, "structure": {"cell": {"a": 5.933}, "sites": [["Sr", "3c", 0, 0.5, 0.5], ["Ca", "1a", 0, 0, 0], ["Ni", "1b", 0.5, 0.5, 0.5]], "relaxed_in": "r²SCAN", "starting_structure": "a calculated one from the Alexandria database"}, "ground_state": {"method": "r²SCAN", "program": "dft", "energy_above_hull_meV_per_atom": 100, "magnetic_order": "none"}, "notes_on_the_results": {"notes": ["Among the atoms of Sr, Vzz lies along 3 different directions."]}, "run_times": {"this_property": ["r²SCAN single point with electric field gradients, 2 runs (5 atoms): 23 s (11×11×11 k-mesh) and 31 s (2,048 k-points) on 4 vCPUs (Intel Xeon)."]}}